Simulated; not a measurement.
{"series": "Responses to fields and strains: Fluorite oxides with 1 Al on cation sites and 1 Ta on cation sites, in a cell of 32 formula units, stress-free", "what_changes": "the host", "about": "These values are gathered from the members' own records, and the series may have further members that aren't given here. A pair of members is compared in the methods that have both. The methods disagree on it if two put it in opposite orders, each by more than any stated margin, and it's otherwise too close to tell if one is within that margin. Signs are counted likewise. A percentage is null where the mean size is within the margin. Agreement between methods doesn't show that they're right.", "quantities": [{"quantity": "the polar phase's mean static permittivity", "methods_and_checks": ["DFT, for one domain at 0 K, from structures that the learned potential PET-MAD proposed. Each functional has its own relaxations. Against measurements, the static permittivity of stress-free cells in r²SCAN+rVV10 had errors of −31 to +145% (8 values) in HfO2 and its alloys and −11 to +27% (6 values) in ZrO2 and its alloys."], "members": [{"member": "Hf0.5Zr0.5O2", "r²SCAN+rVV10": 23.3, "r²SCAN": 24.2, "PBEsol": 24.6, "LDA": 23.1, "HSE06": 23.3}, {"member": "HfO2", "r²SCAN+rVV10": 21.5, "r²SCAN": 22.3, "PBEsol": 22.8, "LDA": 21.5, "HSE06": 21.5}, {"member": "ZrO2", "r²SCAN+rVV10": 25.5, "r²SCAN": 26.6, "PBEsol": 26.8, "LDA": 24.9, "HSE06": 25.5}], "agreement": {"margin": 0.2, "all methods": {"on_each_member's_sign": {"agree": 3, "disagree": 0}, "on_each_pair's_order": {"agree": 3, "disagree": 0}}, "r²SCAN against r²SCAN+rVV10": {"on_each_member's_sign": {"agree": 3, "disagree": 0}, "on_each_pair's_order": {"agree": 3, "disagree": 0}, "mean_difference": 0.933, "mean_absolute_difference_as_percent_of_the_mean_size": 4.0, "mean_absolute_difference_in_changes_between_members_as_percent_of_their_mean_size": 7.5}, "PBEsol against r²SCAN+rVV10": {"on_each_member's_sign": {"agree": 3, "disagree": 0}, "on_each_pair's_order": {"agree": 3, "disagree": 0}, "mean_difference": 1.3, "mean_absolute_difference_as_percent_of_the_mean_size": 5.5, "mean_absolute_difference_in_changes_between_members_as_percent_of_their_mean_size": 0.0}, "LDA against r²SCAN+rVV10": {"on_each_member's_sign": {"agree": 3, "disagree": 0}, "on_each_pair's_order": {"agree": 3, "disagree": 0}, "mean_difference": -0.267, "mean_absolute_difference_as_percent_of_the_mean_size": 1.1, "mean_absolute_difference_in_changes_between_members_as_percent_of_their_mean_size": 15.0}, "HSE06 against r²SCAN+rVV10": {"on_each_member's_sign": {"agree": 3, "disagree": 0}, "on_each_pair's_order": {"agree": 3, "disagree": 0}, "mean_difference": 0.0, "mean_absolute_difference_as_percent_of_the_mean_size": 0.0, "mean_absolute_difference_in_changes_between_members_as_percent_of_their_mean_size": 0.0}}}, {"quantity": "the polar phase's e33, in C/m²", "methods_and_checks": ["DFT, for one domain at 0 K, from structures that the learned potential PET-MAD proposed. Each functional has its own relaxations. Signs are for an axis along the polarisation, as counted from the fluorite structure. This quantity wasn't checked against measurements in HfO2 or ZrO2."], "members": [{"member": "Hf0.5Zr0.5O2", "r²SCAN+rVV10": -1.61, "r²SCAN": -1.51, "PBEsol": -1.52, "LDA": -1.68, "HSE06": -1.49}, {"member": "HfO2", "r²SCAN+rVV10": -1.48, "r²SCAN": -1.4, "PBEsol": -1.42, "LDA": -1.53, "HSE06": -1.43}, {"member": "ZrO2", "r²SCAN+rVV10": -1.78, "r²SCAN": -1.64, "PBEsol": -1.66, "LDA": -1.85, "HSE06": -1.57}], "agreement": {"margin": 0.015, "all methods": {"on_each_member's_sign": {"agree": 3, "disagree": 0}, "on_each_pair's_order": {"agree": 3, "disagree": 0}}, "r²SCAN against r²SCAN+rVV10": {"on_each_member's_sign": {"agree": 3, "disagree": 0}, "on_each_pair's_order": {"agree": 3, "disagree": 0}, "mean_difference": 0.107, "mean_absolute_difference_as_percent_of_the_mean_size": 6.6, "mean_absolute_difference_in_changes_between_members_as_percent_of_their_mean_size": 20.0}, "PBEsol against r²SCAN+rVV10": {"on_each_member's_sign": {"agree": 3, "disagree": 0}, "on_each_pair's_order": {"agree": 3, "disagree": 0}, "mean_difference": 0.09, "mean_absolute_difference_as_percent_of_the_mean_size": 5.5, "mean_absolute_difference_in_changes_between_members_as_percent_of_their_mean_size": 20.0}, "LDA against r²SCAN+rVV10": {"on_each_member's_sign": {"agree": 3, "disagree": 0}, "on_each_pair's_order": {"agree": 3, "disagree": 0}, "mean_difference": -0.0633, "mean_absolute_difference_as_percent_of_the_mean_size": 3.9, "mean_absolute_difference_in_changes_between_members_as_percent_of_their_mean_size": 6.7}, "HSE06 against r²SCAN+rVV10": {"on_each_member's_sign": {"agree": 3, "disagree": 0}, "on_each_pair's_order": {"agree": 3, "disagree": 0}, "mean_difference": 0.127, "mean_absolute_difference_as_percent_of_the_mean_size": 7.8, "mean_absolute_difference_in_changes_between_members_as_percent_of_their_mean_size": 53.3}}}, {"quantity": "the polar phase's d33 with its plane clamped, in pm/V", "methods_and_checks": ["DFT, for one domain at 0 K, from structures that the learned potential PET-MAD proposed. Each functional has its own relaxations. Signs are for an axis along the polarisation, as counted from the fluorite structure. This quantity wasn't checked against measurements in HfO2 or ZrO2."], "members": [{"member": "Hf0.5Zr0.5O2", "r²SCAN+rVV10": -4.11, "r²SCAN": -3.84, "PBEsol": -4.05, "LDA": -4.32, "HSE06": -3.7}, {"member": "HfO2", "r²SCAN+rVV10": -3.64, "r²SCAN": -3.43, "PBEsol": -3.66, "LDA": -3.81, "HSE06": -3.47}, {"member": "ZrO2", "r²SCAN+rVV10": -4.72, "r²SCAN": -4.31, "PBEsol": -4.55, "LDA": -4.94, "HSE06": -3.97}], "agreement": {"margin": 0.05, "all methods": {"on_each_member's_sign": {"agree": 3, "disagree": 0}, "on_each_pair's_order": {"agree": 3, "disagree": 0}}, "r²SCAN against r²SCAN+rVV10": {"on_each_member's_sign": {"agree": 3, "disagree": 0}, "on_each_pair's_order": {"agree": 3, "disagree": 0}, "mean_difference": 0.297, "mean_absolute_difference_as_percent_of_the_mean_size": 7.1, "mean_absolute_difference_in_changes_between_members_as_percent_of_their_mean_size": 18.5}, "PBEsol against r²SCAN+rVV10": {"on_each_member's_sign": {"agree": 3, "disagree": 0}, "on_each_pair's_order": {"agree": 3, "disagree": 0}, "mean_difference": 0.07, "mean_absolute_difference_as_percent_of_the_mean_size": 2.0, "mean_absolute_difference_in_changes_between_members_as_percent_of_their_mean_size": 17.6}, "LDA against r²SCAN+rVV10": {"on_each_member's_sign": {"agree": 3, "disagree": 0}, "on_each_pair's_order": {"agree": 3, "disagree": 0}, "mean_difference": -0.2, "mean_absolute_difference_as_percent_of_the_mean_size": 4.8, "mean_absolute_difference_in_changes_between_members_as_percent_of_their_mean_size": 4.6}, "HSE06 against r²SCAN+rVV10": {"on_each_member's_sign": {"agree": 3, "disagree": 0}, "on_each_pair's_order": {"agree": 3, "disagree": 0}, "mean_difference": 0.443, "mean_absolute_difference_as_percent_of_the_mean_size": 10.7, "mean_absolute_difference_in_changes_between_members_as_percent_of_their_mean_size": 53.7}}}, {"quantity": "the tetragonal phase's mean static permittivity", "methods_and_checks": ["DFT, for one domain at 0 K, from structures that the learned potential PET-MAD proposed. Each functional has its own relaxations. Against measurements, the static permittivity of stress-free cells in r²SCAN+rVV10 had errors of −31 to +145% (8 values) in HfO2 and its alloys and −11 to +27% (6 values) in ZrO2 and its alloys."], "members": [{"member": "Hf0.5Zr0.5O2", "note": "In r²SCAN and HSE06 the tetragonal cell has distorted with the cell's own period, and only 60 to 63% of the Hf and Zr that could have eight bonds keep them. That can halve its permittivity. The other methods are in a less distorted form. In r²SCAN+rVV10 the tetragonal cell would deform if it were wholly free, so its permittivity is only that of a held cell. The other methods weren't tested for that.", "PBEsol": 65.1, "LDA": 55.2, "HSE06": 37.4}, {"member": "HfO2", "note": "In r²SCAN+rVV10, r²SCAN, PBEsol and HSE06 the tetragonal cell has distorted with the cell's own period, and only 13 to 67% of the Hf and Zr that could have eight bonds keep them. That can halve its permittivity. The other methods are in a less distorted form. In r²SCAN+rVV10 the tetragonal cell would deform if it were wholly free, so its permittivity is only that of a held cell. The other methods weren't tested for that.", "PBEsol": 29.5, "LDA": 59.4, "HSE06": 27.3}, {"member": "ZrO2", "r²SCAN+rVV10": 53.9, "r²SCAN": 62.7, "PBEsol": 57.5, "LDA": 46.3, "HSE06": 56.3}]}, {"quantity": "the monoclinic phase's mean static permittivity", "methods_and_checks": ["DFT, for one domain at 0 K, from structures that the learned potential PET-MAD proposed. Each functional has its own relaxations. Against measurements, the static permittivity of stress-free cells in r²SCAN+rVV10 had errors of −31 to +145% (8 values) in HfO2 and its alloys and −11 to +27% (6 values) in ZrO2 and its alloys."], "members": [{"member": "Hf0.5Zr0.5O2", "r²SCAN+rVV10": 18.8, "r²SCAN": 19.2, "PBEsol": 19.7, "LDA": 18.7, "HSE06": 18.5}, {"member": "HfO2", "r²SCAN+rVV10": 17.7, "r²SCAN": 18.1, "PBEsol": 18.6, "LDA": 17.8, "HSE06": 17.5}, {"member": "ZrO2", "r²SCAN+rVV10": 20.0, "r²SCAN": 20.3, "PBEsol": 20.8, "LDA": 19.7, "HSE06": 19.6}], "agreement": {"margin": 0.2, "all methods": {"on_each_member's_sign": {"agree": 3, "disagree": 0}, "on_each_pair's_order": {"agree": 3, "disagree": 0}}, "r²SCAN against r²SCAN+rVV10": {"on_each_member's_sign": {"agree": 3, "disagree": 0}, "on_each_pair's_order": {"agree": 3, "disagree": 0}, "mean_difference": 0.367, "mean_absolute_difference_as_percent_of_the_mean_size": 1.9, "mean_absolute_difference_in_changes_between_members_as_percent_of_their_mean_size": 4.3}, "PBEsol against r²SCAN+rVV10": {"on_each_member's_sign": {"agree": 3, "disagree": 0}, "on_each_pair's_order": {"agree": 3, "disagree": 0}, "mean_difference": 0.867, "mean_absolute_difference_as_percent_of_the_mean_size": 4.6, "mean_absolute_difference_in_changes_between_members_as_percent_of_their_mean_size": 4.3}, "LDA against r²SCAN+rVV10": {"on_each_member's_sign": {"agree": 3, "disagree": 0}, "on_each_pair's_order": {"agree": 3, "disagree": 0}, "mean_difference": -0.1, "mean_absolute_difference_as_percent_of_the_mean_size": 0.9, "mean_absolute_difference_in_changes_between_members_as_percent_of_their_mean_size": 17.4}, "HSE06 against r²SCAN+rVV10": {"on_each_member's_sign": {"agree": 3, "disagree": 0}, "on_each_pair's_order": {"agree": 3, "disagree": 0}, "mean_difference": -0.3, "mean_absolute_difference_as_percent_of_the_mean_size": 1.6, "mean_absolute_difference_in_changes_between_members_as_percent_of_their_mean_size": 8.7}}}]}